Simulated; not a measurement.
{"step": "CH3* + O* → CH2* + OH*", "face": "Ru(10-15)", "about": "Part of a network of reactions for the thermal atomic layer deposition of Ru on itself. The slab was cut from the crystal at rev-vdW-DF2's lattice (a = 2.711, c = 4.276 Å), and is 7.2 Å thick, with its lowest 50% of atoms held. It has narrow (0001) terraces, between steps of both close-packed sorts. In rev-vdW-DF2's tests of this slab with Cl, CO and an adatom, a finer k-mesh than the energies' moved an energy of adsorption by up to 0.01 eV (0.6%), a wider cell (where the site was the same) by 0.01 eV (0.6%), and more held layers by 0.13 eV (7.0%), where the percentages are of those energies' mean size.", "method": "Plane-wave PAW DFT in our DFT code. rev-vdW-DF2 made the structures and vibrations, from starts that learned potentials proposed, and r²SCAN+rVV10, optB88-vdW and RPBE are single points on those structures. optB88-vdW is close kin to rev-vdW-DF2, so their agreement shows little, and RPBE has no dispersion, so it binds large fragments too weakly. A star marks what is adsorbed. Each fragment is alone in its cell on a clean face, where a film that grows is crowded and rough. Energies are electronic, with no zero-point energy unless they say so. The slab is Ru80, with its lowest 40 atoms held, in a cell of 1.35 nm² by 22.5 Å, with a dipole correction. Its k-mesh is 2×2 shifted for structures and 3×3 for energies, which are extrapolated from a Gaussian smearing of 0.2 eV. Each energy had a search for lower electronic states. rev-vdW-DF2's also tested for a magnet, and the other methods have spin only where it found one. Wavenumbers are with the slab held still, so by the reduced mass the stretch of a bond to one of its atoms is too low, by up to about half where that atom is much the lighter. Reactants and products are each at their lowest found, and apart, from runs that aren't among those timed here. Atoms count as bonded within 1.22 times the sum of their covalent radii plus 0.1 Å, and hollows of different stacking aren't told apart.", "search": "The learned potential PET-MAD began 18 scans and 40 guesses with the bonds half made, and refined the lowest, which it also tried at 24 other places. Another learned potential climbed from 32 copies of the lowest tops. DFT tried 3 of the lowest paths, and a lower one may exist. Moves between sites and conformers are taken to be faster than the step. One calculator jumped between all these structures, which is the likely cause of any warning on its trajectory's energy.", "known_errors": ["Against 15 barriers of small molecules on Ru, Rh, Ir and NiAl, derived from measurements (three are those of functionals that match molecular beams, one of them RPBE), the mean absolute error was 0.41 eV (46% of the mean size) in rev-vdW-DF2, 0.50 (55%) in r²SCAN+rVV10, 0.35 (39%) in optB88-vdW and 0.16 (18%) in RPBE. On average rev-vdW-DF2 put the 7 from the gas 0.56 eV (77%) too low, the 5 splittings on the surface 0.29 eV (31%) too low and the 3 recombinations 0.28 eV (22%) too high. In rev-vdW-DF2, 29 differences between them of over 0.2 eV (0.87 on average) were 58% off, and 86% had the right sign. So rev-vdW-DF2 missed our pass mark (0.2 eV and 25%, with differences under 50% off and 85% right in sign). RPBE met it. Trends between faces are barely tested. No measured case had a halogen, a precursor or a large ligand, or was on Mo or a silicide.", "A random 162 steps were searched again on PET-MAD alone, about three times as hard and from another seed. In rev-vdW-DF2 its top was over 0.1 eV lower (about 14% of a typical barrier) in 24, and that much higher in 11. Only 10 of the lower ones were converged saddles that lead to the products, and those were at most 0.5 eV lower.", "As a test of the program alone, VASP made r²SCAN+rVV10 single points on the same structures for 1099 steps of smaller fragments without spin. Its barriers differed from our DFT code's by a mean 0.004 eV (0.6% of their mean size), and by at most 0.03."], "outcome": "The top is a saddle that was converged on DFT's forces, with a negative curvature along its mode. DFT relaxations from its two sides gave the structures before and after it. Those could stop at 0.05 eV/Å, so either may be a shelf and no true minimum.", "top_above_the_reactants_eV": {"rev-vdW-DF2": 1.43, "r²SCAN+rVV10": 1.52, "optB88-vdW": 1.53, "RPBE": 1.7, "range": "0.27 eV, 17% of their mean size (0.10 eV without RPBE)"}, "reaction_energy_eV": {"rev-vdW-DF2": 0.27, "r²SCAN+rVV10": 0.24, "optB88-vdW": 0.37, "RPBE": 0.4, "range": "0.16 eV, 50% of their mean size (0.13 eV without RPBE)", "signs": "agree"}, "rates": {"about": "By transition-state theory, at kT/h over the highest in free energy of the top and the two sides, with no tunnelling, diffusion or count of equivalent paths. Where two fragments meet, a constant is per site, and is to be multiplied by both coverages. The adsorbate's atoms vibrate harmonically on a rigid slab, with imaginary modes and those under 50 cm⁻¹ raised to that, which understates the entropy of what is loosely bound.", "°C": [200, 300, 400], "forward": {"rev-vdW-DF2_zero_point_change_to_the_top_eV": -0.16, "rev-vdW-DF2_prefactor_over_the_top_at_300_°C_per_s": "1.8e+12", "log10_rate_constant_per_s": {"rev-vdW-DF2": [-1.4, 1.0, 2.7], "r²SCAN+rVV10": [-2.3, 0.3, 2.1], "optB88-vdW": [-2.4, 0.2, 2.0], "RPBE": [-4.3, -1.4, 0.7], "range": [2.9, 2.4, 2.0], "range_without_RPBE": [1.0, 0.8, 0.7]}}, "backward": {"rev-vdW-DF2_zero_point_change_to_the_top_eV": -0.12, "rev-vdW-DF2_prefactor_over_the_top_at_300_°C_per_s": "2.5e+12", "log10_rate_constant_per_s": {"rev-vdW-DF2": [1.4, 3.3, 4.6], "r²SCAN+rVV10": [0.1, 2.3, 3.8], "optB88-vdW": [1.4, 3.3, 4.7], "RPBE": [-0.2, 2.0, 3.5], "range": [1.6, 1.3, 1.2], "range_without_RPBE": [1.3, 1.0, 0.9]}}}, "in_rev-vdW-DF2": {"apart": {"CH3*": "C to 2 Ru; H to 1 Ru", "O*": "O to 2 Ru", "CH2*": "C to 3 Ru; H to 1 Ru", "OH*": "O to 2 Ru"}, "along_the_path": {"before": {"eV_against_the_top_on_the_structures_mesh": -0.67, "parting_C1–H2_Å": 1.11, "forming_H2–O5_Å": 2.51, "bonded": "C to 3 Ru; O to 2 Ru"}, "top": {"eV_against_the_top_on_the_structures_mesh": 0.0, "parting_C1–H2_Å": 1.38, "forming_H2–O5_Å": 1.27, "bonded": "C to 3 Ru; H to 1 Ru; O to 2 Ru"}, "after": {"eV_against_the_top_on_the_structures_mesh": -0.72, "parting_C1–H2_Å": 2.88, "forming_H2–O5_Å": 0.98, "bonded": "C to 3 Ru; H to 1 Ru; O to 2 Ru"}}, "at_the_top": {"bonds_to_the_slab_Å": {"C1–Ru(s)": [2.14, 2.22, 2.37], "H4–Ru(s)": [1.98], "O5–Ru(s)": [1.99, 2.03]}, "own_bonds_Å": {"C1–H2": 1.38, "C1–H3": 1.11, "C1–H4": 1.15}, "bader_charge_e": -1.04, "bader_charges_e": {"C1": -0.59, "H2": 0.41, "H3": 0.05, "H4": 0.02, "O5": -0.92}, "work_function_eV": {"clean": 4.87, "with_it": 4.89}, "d_band_centre_of_the_bonded_atoms_when_clean_eV": -1.45, "largest_move_of_a_slab_atom_Å": 0.11, "wavenumbers_cm-1": "1461i 185 243 291 438 495 547 569 607 711 1114 1225 1299 2435 2855", "structure_Å": "C1 0.00 0.00 0.55; H2 1.14 0.68 0.92; H3 -0.05 -0.86 1.26; H4 -0.62 0.85 1.03; O5 2.21 1.32 1.16; Ru(s) 0.86 -0.08 -1.40; Ru(s) -1.50 1.02 -0.73; Ru(s) -1.17 -1.62 -0.72; Ru(s) 2.85 2.79 -0.07; Ru(s) 3.24 0.19 -0.11"}}, "run_times": ["a search for a fragment's poses with the learned potential PET-MAD (84 atoms): 162 s on 16 vCPUs (Intel Xeon).", "a search for a step's saddles with the learned potential PET-MAD (85 atoms): 357 s on 16 vCPUs (AMD EPYC).", "rev-vdW-DF2 search for a saddle and its ends in our DFT code, with the learned potential PET-MAD choosing the steps, 2 runs (85 atoms): 626 to 962 s each on 16 vCPUs (AMD EPYC, Intel Xeon).", "rev-vdW-DF2 relaxation of a slab in our DFT code (80 atoms): 45 s on 16 vCPUs (AMD EPYC).", "rev-vdW-DF2 single point on a slab in our DFT code, with a search for lower electronic states, 3 runs (80 to 85 atoms): 29 to 448 s each on 16 vCPUs (AMD EPYC).", "r²SCAN+rVV10 single point on a slab in our DFT code, with a search for lower electronic states, 2 runs (80 to 85 atoms): 156 to 452 s each on 16 vCPUs (AMD EPYC, Intel Xeon).", "optB88-vdW single point on a slab in our DFT code, with a search for lower electronic states, 2 runs (80 to 85 atoms): 54 to 70 s each on 16 vCPUs (AMD EPYC).", "RPBE single point on a slab in our DFT code, with a search for lower electronic states, 2 runs (80 to 85 atoms): 37 to 50 s each on 16 vCPUs (AMD EPYC).", "searches for saddles and their ends with a learned potential, and not DFT (85 atoms): 15 s on one shared H100.", "rev-vdW-DF2 force constants of an adsorbate by finite differences in our DFT code (85 atoms): 644 s on 16 vCPUs (AMD EPYC)."]}